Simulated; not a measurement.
{"formula": "Cu3Ni3Te8", "space_group": "R-3m", "property": "Bader charges", "method": {"name": "r²SCAN, with Bader's analysis of the density", "program": "our DFT code", "known_error": "In our tests on over 100 crystals, our DFT code's and VASP's mean charges of an element differed by 0.01 e in the median, and by about 0.3 e at most, in perchlorates, where our DFT code's match a calculation with all the electrons."}, "notes": ["Sites are numbered by element in the order of the structure's list, and are given only where an element's atoms differ by 0.05 e or more.", "A Bader charge is not an oxidation state: in a salt it's usually smaller, and in an alloy it also counts how the atoms share the space.", "Our own script averages the atoms' charges, and gives any maximum of the density on a bond between two like atoms of a non-metal or metalloid to those atoms.", "Electrons between the atoms, as in an electride, count as an atom's unless the density has a maximum there.", "The values leave out spin–orbit coupling."], "caution": "The crystal's structure or ground state is in some doubt; see the notes after the results.", "values": {"mean_charges_e": {"Cu": 0.19, "Ni": 0.17, "Te": -0.13}, "charges_of_unlike_sites_e": {"Cu1": 0.23, "Cu2": 0.16}, "mean_basin_volumes_Å3": {"Cu": 15.6, "Ni": 12.4, "Te": 29.6}}, "structure": {"cell": {"a": 7.681, "c": 18.863}, "sites": [["Cu", "3a", 0, 0, 0], ["Cu", "6c", 0, 0, 0.3758], ["Ni", "9d", 0.5, 0, 0.5], ["Te", "6c", 0, 0, 0.2398], ["Te", "18h", 0.1549, 0.8451, 0.0893]], "relaxed_in": "r²SCAN", "starting_structure": "a calculated one from the Alexandria database"}, "ground_state": {"method": "r²SCAN", "program": "our DFT code", "energy_above_hull_meV_per_atom": 41, "magnetic_order": "ferromagnetic", "kind_of_order_is_decided_in_this_method": false}, "notes_on_the_results": {"notes": ["The remaining notes are on the crystal's structure and ground state.", "The magnetic order is undecided, since the lowest states are too close to rank with confidence. DFT often gives a metal weak moments that the real one lacks, so this one's may not be real."]}, "run_times": {"this_property": ["Our DFT code, r²SCAN single point with Bader charges (14 atoms, 7×7×7 k-mesh, spin-polarised): 2.3 min on 16 vCPUs (Intel Xeon)."]}}